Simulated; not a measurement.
{"formula": "Ni3SnSe4", "space_group": "C2", "property": "electric field gradients and quadrupole couplings", "method": {"name": "r²SCAN", "program": "our DFT code", "known_error": "In our tests on 74 crystals, none a known magnet or with a U, 83 quadrupole couplings lay typically 10% from the measured ones, but small ones can be far off, and in four salts with nearly degenerate d orbitals Fe's Mössbauer splittings were mostly 1.6 to 3 times too large."}, "notes": ["The gradients are for atoms at rest. Vzz is the tensor's principal value of largest size. A coupling is the size of eQVzz/h, for the isotope's tabulated quadrupole moment Q (Stone, IAEA, INDC(NDS)-0833, 2021). A site's number counts its element's sites in the structure's order.", "Spin–orbit coupling is left out, which can move the gradients at and beside Sn. In our tests it moved some heavy elements' by next to nothing, and Bi's in Bi₂Se₃ by over half.", "The gradients are those of the magnetic state, whose order, uneven filling of the orbitals or slight distortion can give a site a gradient or an asymmetry that the structure's symmetry forbids. Where it makes a site's atoms differ, the largest is given. An NQR line leaves out the hyperfine field of that order, which would split it.", "The remaining notes are on the crystal's structure and ground state.", "Without a U, r²SCAN can turn an insulating sulfide or selenide with moments into a metal, as r²SCAN did GaV₄S₈ in our tests, though most such metals had no gap in HSE06 either."], "caution": "Some of these results are doubtful; see the notes after them.", "values": {"sites": {"Ni1": {"Vzz_1e21_V_per_m2": -3.11, "asymmetry": 0.38, "Vzz_axis": "at 46° to its shortest bond (to Se)", "isotope": "61Ni", "quadrupole_coupling_size_MHz": 12.2, "highest_NQR_line_MHz": 6.23}, "Ni2": {"Vzz_1e21_V_per_m2": 6.6, "asymmetry": 0.25, "Vzz_axis": "towards a neighbouring Se", "isotope": "61Ni", "quadrupole_coupling_size_MHz": 25.8, "highest_NQR_line_MHz": 13.1}, "Sn": {"Vzz_1e21_V_per_m2": 0.8, "asymmetry": 0.72}, "Se1": {"Vzz_1e21_V_per_m2": 20.1, "asymmetry": 0.17}, "Se2": {"Vzz_1e21_V_per_m2": 20.4, "asymmetry": 0.15}}}, "structure": {"cell": {"a": 12.279, "b": 5.617, "c": 5.522, "beta": 116.38}, "sites": [["Ni", "2a", 0, 0, 0], ["Ni", "4c", 0.2395, 0.0082, 0.7415], ["Sn", "2b", 0, 0.4994, 0.5], ["Se", "4c", 0.1356, 0.7685, 0.9144], ["Se", "4c", 0.1369, 0.2365, 0.3507]], "relaxed_in": "r²SCAN", "starting_structure": "a calculated one from the Open Quantum Materials Database"}, "ground_state": {"method": "r²SCAN", "program": "our DFT code", "energy_above_hull_meV_per_atom": 112, "magnetic_order": "antiferromagnetic"}, "notes_on_the_results": {"notes": ["By Löwdin's projections, Ni1's d orbitals hold 8.83 electrons, and dxy + dx²−y² − (dxz + dyz)/2 − dz² is −0.14, with z along the axis of Vzz; Ni2's d orbitals hold 8.78 electrons, and dxy + dx²−y² − (dxz + dyz)/2 − dz² is +0.16, with z along the axis of Vzz. These counts move charge from anions to cations, so they compare only between sites with like neighbours, and to about 0.03 electron. A positive imbalance makes Vzz more positive, but uneven p orbitals, which aren't counted, often outweigh it.", "The gradient at Ni1 and Ni2 is less sure than the known error says. In our repeats of gradients over 0.3 × 10²¹ V/m² that passed our other checks, our DFT code's and VASP's sizes differed by over a quarter at 17 of 48 sites of Ni and 12 of 44 of Ir, against 4% of all others.", "At Sn, Se1 and Se2, a coarser mesh of k-points may change the gradient by up to a quarter, or by 0.04 × 10²¹ V/m² where it is small.", "The remaining notes are on the crystal's structure and ground state.", "The crystal's relaxation began in space group I-42m with 8 atoms in the primitive cell, and didn't keep that symmetry.", "DFT often gives a metal weak moments that the real one lacks, so this one's may not be real."]}, "run_times": {"this_property": ["Our DFT code, r²SCAN single point with electric field gradients, 2 runs (16 atoms, spin-polarised): 4.7 min (288 k-points) and 12 min (576 k-points) on 16 vCPUs (AMD EPYC).", "Our DFT code, r²SCAN single point with electric field gradients, with its SCF unconverged (16 atoms, 288 k-points, spin-polarised): 14 min on 16 vCPUs (AMD EPYC).", "Our DFT code, r²SCAN single point (16 atoms, 300 k-points, spin-polarised): 5.4 min on 16 vCPUs (AMD EPYC).", "Together these used 9.6 vCPU-hours."]}}